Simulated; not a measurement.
{"formula": "Sc6Au2CO", "space_group": "Fm-3m", "property": "a calculation that gave no result", "of": {"calculation": "magnetocrystalline anisotropy", "settings": {"functional": "r2SCAN", "self-consistent": false}}, "method": {"name": "magnetocrystalline anisotropy, for the crystal as relaxed in r²SCAN", "program": "dft"}, "caution": "The crystal's structure or ground state is in some doubt; see the notes after the results.", "structure": {"cell": {"a": 8.828}, "sites": [["Sc", "24e", 0.2481, 0, 0], ["Au", "8c", 0.25, 0.25, 0.25], ["C", "4a", 0, 0, 0], ["O", "4b", 0.5, 0.5, 0.5]], "relaxed_in": "r²SCAN", "starting_structure": "a calculated one from the Alexandria database"}, "ground_state": {"method": "r²SCAN", "program": "dft", "energy_above_hull_meV_per_atom": 40, "magnetic_order": "ferromagnetic", "kind_of_order_is_decided_in_this_method": false}, "notes_on_the_results": {"notes": ["No orbital moments are given, since the spins' response to spin–orbit coupling could not be solved. By its cubic symmetry the crystal has no anisotropy of second order.", "The remaining notes are on the crystal's structure and ground state.", "The magnetic order is undecided, since a rougher run with opposed spins, which are slight within the atomic spheres, ended near or below parallel spins and wasn't followed up. DFT often gives a metal weak moments that the real one lacks, so this one's may not be real."]}, "run_times": {"this_calculation": ["r²SCAN single point with force-theorem magnetic anisotropy, stopped by an error (10 atoms, 6×6×6 k-mesh, spin-polarised): 18 s on 16 vCPUs (AMD EPYC)."]}}